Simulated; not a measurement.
{"formula": "In4As3Te", "space_group": "I-42m", "property": "plasma frequency and Fermi velocity", "method": {"name": "r²SCAN+rVV10", "program": "The DFT code and BoltzTraP2 26.3.1", "known_error": "In our tests on 28 metals, its plasma frequencies missed the measured ones by 13% in the median and were mostly too high, most of all in the magnets Fe and FeSn, at 1.7 and 2.6 times the measured."}, "notes": ["BoltzTraP2 interpolated the bands from 210 irreducible k-points. The sums over the Fermi surface are at 300 K, without spin–orbit coupling. The plasma frequency is Drude's, unscreened. All electrons are taken to have one mean free path λ, which isn't calculated. Correlations that make electrons heavier are left out."], "structure": {"cell": {"a": 6.282, "c": 12.569}, "sites": [["In", "8i", 0.2311, 0.2311, 0.134], ["As", "2a", 0, 0, 0], ["As", "4d", 0, 0.5, 0.25], ["Te", "2b", 0, 0, 0.5]], "relaxed_in": "r²SCAN+rVV10", "starting_structure": "a calculated one from the Alexandria database"}, "values": {"plasma_frequency_eV": 3.53, "rms_fermi_velocity_1e5_m_per_s": 7.01, "resistivity_times_mean_free_path_1e-16_ohm_m2": 28.8, "lowest_plasma_frequency_eV": 3.25, "highest_plasma_frequency_eV": 3.67, "resistivity_times_mean_free_path_along_best_axis_1e-16_ohm_m2": 27.7, "resistivity_times_mean_free_path_along_worst_axis_1e-16_ohm_m2": 31.4}, "ground_state": {"method": "r²SCAN+rVV10", "program": "dft", "energy_above_hull_meV_per_atom": 109, "magnetic_order": "none"}, "notes_on_the_results": {"notes": ["The plasma frequency is 3.67 eV in the ab plane and 3.25 along c, with a root mean square of 3.53. On their own k-mesh, these sums have 0.30 states per eV and atom at the Fermi level.", "The resistivity times λ is 27.7 × 10⁻¹⁶ Ω m² in the ab plane and 31.4 along c, with a harmonic mean of 28.8."]}, "run_times": {"this_property": ["r²SCAN+rVV10 single point with band energies (8 atoms, 200 k-points, bands at 38 k-points): 29 s on 4 vCPUs (AMD EPYC).", "r²SCAN+rVV10 single point with band energies, 4 runs (8 atoms, 200 k-points): from 13 s (bands at 89 k-points) to 34 s (bands at 320 k-points) on 16 vCPUs (AMD EPYC), summing to 97 s.", "BoltzTraP2, band interpolation and Boltzmann transport, 3 runs (8 atoms): from 5 s (4 bands, 38 irreducible k-points) to 7 s (4 bands, 210 irreducible k-points) on 4 vCPUs (AMD EPYC), summing to 17 s.", "Together these used 29 vCPU-minutes."]}}